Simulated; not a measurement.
{"film": "amorphous In–Ga–Zn oxide (In:Ga:Zn = 1:1:4)", "defect": "one added H", "method": "Plane-wave PAW DFT in VASP 6.6.1, with the potentials In_d, Ga_d_GW, Zn, O and H, at 450 eV, in a periodic amorphous cell of about 72 metal atoms, made self-consistent at the one k-point (¼, ¼, ¼). Each run begins with a rough one in PBEsol, which in a charged cell gives a BRMIX warning, as it starts from neutral atoms. Every run is a single point at a structure that r²SCAN relaxed in our DFT code, in a cell that a learned potential had quenched. A defect's structure is a minimum from a search about one site. It needn't be the lowest there, nor its charge the stable one. The cell has one defect for about 100 O, and a uniform background cancels any charge. Its O are matched to the perfect film's by the least movement, which also names any vacant site, and a distance from the defect is from the nearest of that site and its H. r²SCAN and LAK are meta-GGAs, and HSE06 is a screened hybrid. A shift is a core electron's binding energy, as XPS sees it, less its element's mean in the perfect cell. An initial-state shift has no hole, and is that of the depth of r²SCAN's 1s level, for the metals too. A shift with the hole comes from the cost in total energy of taking an electron from one atom's O 1s, In 3d, Ga 2p or Zn 2p shell and out of the cell, while the valence electrons relax, without spin, and the atoms and the other core electrons are held. That cost less the 1s level's depth is set against its mean over eight O, or two atoms of that metal, drawn at random from the perfect cell, and the difference is added to the initial-state shift. A defect's cell is aligned with the perfect one on the levels of the half of the atoms that lie furthest from the defect. The atoms described are any hydroxyl's O, the nearest metal to any H on metal and, where electrons are trapped, the nearby metal or pair of metals whose spheres gain most s electrons in r²SCAN. Beside an H, those must also match the metals that hold the electrons in our DFT code. If that leaves no O or no metal, the most changed one is added, which is that within 4 Å whose 1s level the defect moves most, up or down. In, Ga and Zn count as bonded to O within 2.65, 2.35 and 2.5 Å, and to H within 2.45, 2.2 and 2.25, and H to O within 1.3.", "film's_making": "The film is modelled by 6 cubic, periodic and stoichiometric cells of 156 atoms, with no surface and no hydrogen of their own. A learned potential cooled each from a melt, at 10 K/ps from 1,900 to 700 K, at no pressure. 2 more of this film's cells were dropped for beginning to crystallise. r²SCAN relaxed the cells to zero pressure, though a cube keeps a shear stress of about 1 GPa, and aged them: it put a vacancy (neutral, and +2) or a proton at each O, or a hydride beside each metal atom, relaxed, undid that and relaxed again, and kept any form that was over 0.04 eV lower with no O–O or metal–metal bond. A wider search can still find lower ones. A sputtered or ALD film isn't made so, and its structure may differ.", "known_errors": "An initial-state shift can have the wrong sign beside a defect: in our first 450 or so defects, r²SCAN's hole added 0.4 to 1.0 eV at a hydroxyl, and took 0.3 to 1.0 eV from a metal with trapped electrons, 0.2 ± 0.1 from a hydride's metal and 0.1 ± 0.2 from an O beside a vacancy. Beside a charged defect that was alone, with no free carriers, the shifts would be roughly 0.2 eV higher for each positive charge and lower for each negative one, which can be 100% of them, and that isn't added. The few drawn atoms leave the zero of the shifts with a hole unsure by about 0.04 eV, or 8% of a shift of 0.5 eV. In five defects' cells, a cutoff of 600 eV or four k-points moved r²SCAN's shifts by at most 0.01 eV, or 2% of their mean size. Between gases, such shifts were within about 5% of those of PySCF with all electrons, though each metal had only two or three gases. No larger cell was tried, and no second code has repeated a film.", "lab_check": "Against hydroxyls' measured O 1s shifts in eight crystalline hydroxides and oxyhydroxides, r²SCAN's were 14% (0.16 eV) off on average, mostly too small, which passes our bar of 25%. LAK's and HSE06's were 12% off. In amorphous InGaZnO₄, ZnGa₂O₄ and ZnAl₂O₄, seven separations of O 1s from a metal's line, less the same in that metal's own oxide, were 92% (0.23 eV) off in r²SCAN, which misses that bar, though the sources themselves scatter by 0.1 to 0.3 eV. The shifts of metal–metal bonds in GaSe and InSe had the right sign and were 33% too small, but are too few for a test. No shift at a vacancy or a hydride was checked.", "series": "XPS shifts: added H atoms in amorphous In–Ga–Zn oxide (In:Ga:Zn = 1:1:4)", "cell": {"name": "cell 2, site 110", "atoms_with_no_defect": "In12 Ga12 Zn48 O84", "side_Å": 12.43, "film's_density_g/cm³": 5.7}, "charge": "+1", "hydrogen_is": "a hydroxyl", "atoms_within_4_Å_of_the_defect_or_described_below,_by_their_numbers_in_this_cell,_xyz_in_Å": "H 156: 0.00 0.00 0.00; O 116: -0.29 0.22 0.91; O 149: 0.37 -0.27 -1.85; Zn 27: -1.07 1.07 -1.76; Zn 58: 1.24 -0.53 1.94; Zn 60: -2.28 -0.23 0.81; Zn 35: 2.13 0.26 -1.44; O 148: 2.48 -0.72 0.21; O 101: -2.47 -0.22 -1.14; Zn 66: -0.73 2.27 1.35; O 110: -0.94 2.68 -0.67; Zn 25: 1.98 -2.71 0.29; Zn 34: 1.01 3.25 -0.66; O 118: -2.66 1.60 1.55; O 107: 1.47 -2.42 2.10; O 85: 1.69 0.94 3.05; O 90: 2.38 2.18 -1.63; Zn 38: -0.10 -0.70 -3.63; O 95: -2.66 -1.74 1.97; O 76: 1.30 3.30 1.26; Ga 21: -2.71 -1.82 -1.97", "about_this_form": ["The film doesn't go back once this defect is undone, so its changes include a lasting rearrangement."], "atoms": [{"line": "O 1s of atom 116", "is": "a hydroxyl's O", "neighbours_(and_how_many_O_each_metal_has)": "Zn at 1.99 Å (4 O), Zn at 2.04 Å (5 O), Zn at 2.14 Å (5 O); H at 0.984 Å", "from_the_defect_Å": 0.98, "in_the_perfect_film": "Zn at 1.90 Å (4 O), Zn at 1.95 Å (4 O), Zn at 2.03 Å (4 O), Zn at 2.07 Å (4 O)", "moved_from_there_Å": 0.17, "initial-state_shift_in_r²SCAN_eV": 0.54, "of_which_the_change_from_the_perfect_film_eV": 0.89, "shift_with_the_hole_eV": {"r²SCAN": 1.25, "LAK": 1.39, "HSE06": 1.24}}, {"line": "Zn 2p of atom 58", "is": "the most changed metal within 4 Å", "neighbours": "O at 1.90, 1.92, 1.99 and 2.13 Å; nearest metal Zn at 2.83 Å", "from_the_defect_Å": 2.36, "in_the_perfect_film": "O at 1.90, 1.93, 2.06 and 2.10 Å; nearest metal Zn at 2.68 Å", "moved_from_there_Å": 0.28, "initial-state_shift_in_r²SCAN_eV": -0.27, "of_which_the_change_from_the_perfect_film_eV": -0.2, "shift_with_the_hole_eV": {"r²SCAN": -0.17, "LAK": -0.18, "HSE06": -0.2}}], "other_atoms_within_4_Å": {"columns": "the atom (and its neighbours), its distance from the defect in Å, its initial-state shift in r²SCAN, and the change in that from the perfect film, in eV", "rows": ["O 149 (Zn3) 1.90 -0.69 -0.21", "Zn 27 (4 O) 2.32 -0.09 0.08", "Zn 60 (5 O, was 4 O) 2.43 -0.23 -0.02", "Zn 35 (4 O) 2.59 -0.13 0.11", "O 148 (GaZn3) 2.59 -0.11 -0.18", "O 101 (GaZn2) 2.73 -0.07 0.07", "Zn 66 (5 O, was 4 O) 2.74 -0.06 -0.05", "O 110 (Zn4) 2.92 0.36 0.10", "Zn 25 (4 O) 3.37 -0.18 -0.06", "Zn 34 (4 O) 3.47 -0.25 0.03", "O 118 (GaZn3) 3.47 -0.04 -0.03", "O 107 (GaZn3, was InGaZn2) 3.53 -0.49 -0.25", "O 85 (Zn4) 3.61 -0.33 -0.12", "O 90 (Zn4) 3.61 0.12 0.09", "Zn 38 (4 O) 3.69 0.01 0.13", "O 95 (Zn4) 3.74 0.21 -0.06", "O 76 (Zn4, was Zn3) 3.77 -0.35 0.16", "Ga 21 (4 O) 3.81 0.13 -0.02"]}, "initial-state_shifts_in_r²SCAN_of_the_cell's_83_O_other_than_a_hydroxyl's": {"mean_change_from_the_perfect_film_of_the_10_within_4_Å_eV": -0.04, "greatest_eV": {"here": 1.22, "at_the_same_sites_in_the_perfect_film": 1.3}, "number_over_+0.8_eV": {"here": 3, "at_the_same_sites_in_the_perfect_film": 3}}, "rough_addition_to_the_shifts_beside_the_defect_if_it_were_alone,_with_no_background_or_free_carriers,_as_a_point_charge_in_the_film's_calculated_static_permittivity_eV": 0.22, "mean_seconds_for_one_hole_on_16_vCPUs,_with_the_last_two_starting_from_r²SCAN's_orbitals": {"the start in PBEsol": 242, "r²SCAN": 426, "LAK": 346, "HSE06": 2542}, "run_times": ["r²SCAN ground state, with core levels and field gradients, in VASP, 2 runs (156 to 157 atoms): 536 to 633 s each on 16 vCPUs (AMD EPYC).", "single points with a core hole in r²SCAN, then LAK, then HSE06, in VASP, 2 runs (157 atoms): 3,226 to 3,894 s each on 16 vCPUs (AMD EPYC).", "LAK ground state, with core levels and field gradients, in VASP (157 atoms): 393 s on 16 vCPUs (Intel Xeon).", "HSE06 ground state, with core levels and field gradients, in VASP (157 atoms): 2,219 s on 16 vCPUs (AMD EPYC)."]}